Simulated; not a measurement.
{"formula": "BaLa2ZnO5", "space_group": "I4/mcm", "property": "surface energy and band edges", "of": {"face": "(1 1 2)", "termination": "half a plane of Zn2O2, with O at 0.22 Å beneath it as cut"}, "method": {"name": "r²SCAN on a slab, with HSE06 for the band edges that are marked so", "program": "dft", "known_error": "In our tests on ten faces, ionisation energies were on average 0.4 eV off in HSE06 and 0.8 in r²SCAN, and up to 1.1 and 1.7 too low (MgO), and seven faces' affinities 0.3 and 0.4 eV off on average, and up to 0.9 and 1.2; the surface energy is untested."}, "notes": ["The cut leaves half of one plane on each side, and a face that ends in a whole plane can have very different values.", "The cut breaks 13.5 La–O (2.35 to 2.71 Å), 8.1 Ba–O (2.90 to 2.97 Å) and 2.7 Zn–O (1.95 Å) bonds per nm², for the two new faces together.", "The slab is bare and stoichiometric. A learned potential (PET-OMat) chose its cut and starting positions, from which r²SCAN relaxed it, with its middle held. A reconstruction may have been missed.", "The remaining notes are on the crystal's structure and ground state.", "The gap in r²SCAN is typically 20 to 30% too narrow, by our tests."], "values": {"surface_energy_J_per_m2": 0.98, "ionisation_energy_eV": 4.85, "electron_affinity_eV": 1.26, "ionisation_energy_hse06_eV": 5.5, "electron_affinity_hse06_eV": 0.85, "gap_at_face_eV": 3.59, "tensile_surface_stress_averaged_over_directions_N_per_m": 0.7, "outer_atoms_move_out_from_slab_middle_A": {"O": -0.36, "Zn": -0.31}}, "structure": {"cell": {"a": 6.905, "c": 11.588}, "sites": [["Ba", "4a", 0, 0, 0.25], ["La", "8h", 0.1747, 0.6747, 0], ["Zn", "4b", 0, 0.5, 0.25], ["O", "4c", 0, 0, 0], ["O", "16l", 0.1452, 0.6452, 0.3661]], "relaxed_in": "r²SCAN", "starting_structure": "a measured one from the Crystallography Open Database", "slab": {"atoms": 90, "thickness_A": 18.7, "surface_cell": {"a": 7.58, "b": 9.76, "gamma": 90.0}}}, "ground_state": {"method": "r²SCAN", "program": "dft", "energy_above_hull_meV_per_atom": 0, "magnetic_order": "none"}, "run_times": {"this_property": ["The learned potential PET-OMat, first guess at the structure, which DFT may not use (18 atoms): 9 s on 4 vCPUs (AMD EPYC).", "The learned potential PET-OMat, screening and relaxations of candidate slabs, 3 runs (at most 128 atoms): from 80 s (1 face) to 7.1 min (12 faces) on 16 vCPUs (AMD EPYC), summing to 10 min.", "r²SCAN relaxation in a fixed cell, 2 runs (cell with vacuum): 2.6 min (54 atoms, 6 k-points, 7 steps) and 3.6 min (90 atoms, 3 k-points, 5 steps) on 4 vCPUs (Intel Xeon).", "r²SCAN relaxation in a fixed cell, 5 runs (cell with vacuum): from 46 s (72 atoms, 6 k-points, 7 steps) to 2.6 min (108 atoms, 6 k-points, 6 steps) on 16 vCPUs (AMD EPYC), summing to 8.9 min.", "r²SCAN relaxation in a fixed cell (72 atoms, 6 k-points, cell with vacuum, 7 steps): 5 s on one H100 GPU.", "r²SCAN single point, 4 runs: from 14 s (18 atoms, 63 k-points) to 2.7 min (90 atoms, 6 k-points, cell with vacuum) on 4 vCPUs, summing to 3.6 min.", "r²SCAN single point, 9 runs (cell with vacuum): from 20 s (72 atoms, 2 k-points) to 99 s (144 atoms, 6 k-points) on 16 vCPUs (AMD EPYC), summing to 6.6 min.", "r²SCAN single point, 2 runs (72 atoms, 6 k-points, cell with vacuum): 4 s each on one H100 GPU.", "r²SCAN single point with band energies, 4 runs (cell with vacuum): from 1.9 min (108 atoms, 6 k-points, bands at 17 k-points) to 3.5 min (144 atoms, 6 k-points, bands at 10 k-points) on 16 vCPUs (AMD EPYC), summing to 11 min.", "r²SCAN single point with band energies, 2 runs (18 atoms, bands at 1 k-point): 7 s (3×3×3 k-mesh) and 8 s (16 k-points) on 4 vCPUs (AMD EPYC).", "HSE06 single point with band energies (18 atoms, 16 k-points, bands at 1 k-point): 16 s on 16 vCPUs (AMD EPYC).", "HSE06 single point, 3 runs (2 k-points, cell with vacuum): from 24 min (72 atoms) to 70 min (90 atoms) on 32 vCPUs (AMD EPYC), summing to 2.0 h.", "HSE06 single point (54 atoms, 4 k-points, cell with vacuum): 1.8 h on 16 vCPUs (AMD EPYC).", "Together these used 102 vCPU-hours and 13 s of an H100.", "These runs were for 4 cuts of its faces together."]}}